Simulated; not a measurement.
{"formula": "Li4YNp3Se8", "space_group": "R-3m", "property": "refractive index and optical absorption", "method": {"name": "r²SCAN by independent particles, moved to HSE06's gap, without excitons, local fields, phonons or spin–orbit coupling", "program": "dft", "known_error": "In our test on PbTe, whose gap spin–orbit coupling nearly closes, this method falsely made it a solar cell of 28% efficiency."}, "notes": ["Spin–orbit coupling, which is left out, splits a partly filled f shell, and may change the gap and this spectrum markedly.", "The onsets share the error of HSE06's gap. We have no test on such magnets, and in our tests on four magnetic dioxides of actinides HSE06 missed the measured gap by 0.3 eV on average.", "The remaining notes are on the crystal's structure and ground state.", "A partly filled 5f shell has several states in r²SCAN, and a calculation can end in one that is up to 0.1 eV per atom above the lowest, with another gap and another ranking of the magnetic orders.", "The ground state's moments on neptunium are the spins alone, without the orbital moments that spin–orbit coupling brings. The real moments on neptunium, and their order, may be quite different, or they may vanish.", "r²SCAN puts the filled 5f levels of neptunium too high and the empty ones too low, so the real gap may be much wider than r²SCAN's.", "The ground state's two gaps alone don't show whether spin–orbit coupling has inverted the bands.", "With spin–orbit coupling a gap in r²SCAN is usually too narrow, unless the bands are inverted, so it needn't be nearer the real one than the gap without.", "r²SCAN can choose the wrong magnetic order, or give one to a crystal that really has none."], "caution": "Some of these results are doubtful; see the notes after them.", "values": {"refractive_index_at_long_wavelengths": 2.63, "electronic_permittivity": 6.93, "refractive_index_at_589_nm": 3.05, "refractive_index_at_589_nm_by_polarisation": {"across c": 3.27, "along c": 2.6}, "birefringence_at_long_wavelengths": 0.32, "birefringence_at_589_nm": 0.67, "abbe_number": null, "onset_of_direct_absorption_at_1_per_μm_eV": 1.47, "onset_above_band_gap_eV": 0.04, "onset_of_direct_absorption_at_10_per_μm_eV": 1.96, "direct_absorption_at_589_nm_per_μm": 15, "efficiency_of_an_ideal_solar_cell_0.5_μm_thick_by_direct_absorption_percent": 31.1}, "structure": {"cell": {"a": 8.312, "c": 19.537}, "sites": [["Li", "3a", 0, 0, 0], ["Li", "9e", 0.5, 0, 0], ["Y", "3b", 0, 0, 0.5], ["Np", "9d", 0.5, 0, 0.5], ["Se", "6c", 0, 0, 0.2529], ["Se", "18h", 0.1637, 0.8363, 0.5849]], "relaxed_in": "r²SCAN", "starting_structure": "a calculated one from the Alexandria database"}, "ground_state": {"method": "r²SCAN", "program": "dft", "energy_above_hull_meV_per_atom": 11, "magnetic_order": "ferromagnetic", "kind_of_order_is_decided_in_this_method": false}, "notes_on_the_results": {"notes": ["Spin–orbit coupling takes much of r²SCAN's gap, so this spectrum, which lacks it, may be far from the real one.", "Every transition is moved up by 0.80 eV, which makes the least direct gap 1.42 eV, as in HSE06. That is also its band gap. The calculated cell is nearly 4 copies of a smaller one, whose bands it folds together, so the least direct gap here may be an indirect gap of that smaller cell.", "The transition across r²SCAN's least direct gap, at Γ in this cell's folded zone, is weak: its Kane energy 2|p|²/m is 0.54 eV, as a mean over polarisations (0.81 across c and 0.00 along c). That is summed over the 2 transitions within about 0.03 eV of the lowest. The first transition at that point whose mean Kane energy is 1 eV or more lies 0.21 eV higher.", "Some polarisation reaches 1 per μm at 1.45 eV, and at 1.74 eV all of them do, a spread of 0.29 eV. By axis, it is first reached at 1.45 eV across c and 1.74 eV along c.", "Up to 8 eV, the mean ε₂, smoothed by 0.1 eV, has peaks of 4.3 at 2.2 eV, 7.0 at 5.2 eV and 10 at 7.6 eV.", "Light of 589 nm lies above the direct gap, so the index there is the real part of a complex one, which we haven't tested and which can change fast with the wavelength. The mean index doesn't rise from 656 nm to 486, where it is 3.01 and 2.56, so it has no Abbe number.", "Sunlight (AM1.5G) offers 31.9 mA/cm² above the band gap of 1.42 eV, of which a film 500 nm thick on a mirror, with no reflection at its front, absorbs 30.0. With only the radiative loss of a perfect absorber with that gap, a film's efficiency would be 31.1%. That is as uncertain as the absorption near the edge.", "The shift exceeds the gap that it corrects, so the strength of the absorption near the edge is uncertain. Where that absorption is strong, the index is uncertain too, even at long wavelengths. In a magnet one shift for all transitions is crude, and those within an ion's own shell, which colour many such crystals, are missing. With Np, spin–orbit coupling could lower the edge by anything from almost nothing to about 1.2 eV, and no value from this spectrum is corrected for that. If p, d or f levels of Np form a band edge, spin–orbit coupling mixes them, which can brighten a weak or forbidden transition, though not one that parity forbids, and can shrink the spread between polarisations. r²SCAN misplaces the f levels of Np, so the transitions from or to them are unreliable.", "The remaining notes are on the crystal's structure and ground state.", "The magnetic order is undecided, since the lowest states are too close to rank with confidence.", "The gap depends on the order: in r²SCAN and on the same k-points, another state, with opposed spins and no net moment, has a gap that is 0.17 eV wider."]}, "run_times": {"this_property": ["HSE06 single point with band energies, 2 runs (16 atoms, 3×3×3 k-mesh, bands at 3 k-points, spin-polarised): 4.2 to 13 min each on 16 vCPUs (Intel Xeon).", "PBEsol+U single point, 2 runs (16 atoms, 9 k-points, spin-polarised): 12 s to 8.7 min each on 4 vCPUs (Intel Xeon).", "PBEsol+U search for the lowest filling of the orbitals (16 atoms, 9 k-points, spin-polarised, light settings): 2.4 min on 4 vCPUs (Intel Xeon).", "r²SCAN single point with independent-particle optics, 2 runs (16 atoms, 256 k-points, spin-polarised): 3.0 min (1 k-point for the optics, 65 empty bands) and 47 min (113 empty bands, k·p interpolation between the k-points) on 16 vCPUs (Intel Xeon).", "Together these used 19 vCPU-hours."]}}